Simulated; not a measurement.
{"material": "amorphous Sb₁₂Ge₁₁Te₇₇", "family": "infrared chalcogenide glasses", "design": {"base": "Te", "second": "Ge", "second_percent": 11, "third": "Sb", "third_percent": 12, "fourth": null, "fourth_percent": 0}, "nominal_atomic_percent": {"Ge": 11.0, "Sb": 12.0, "Te": 77.0}, "method": "One cell of this glass, which learned potentials quenched from the melt and DFT then relaxed. One cell's values scatter about the glass's. The melts were cooled under a load, which was chosen to bring six trial glasses near their measured densities. So fast a quench leaves more disorder than a real glass has, and the composition may really crystallise or unmix. VASP then calculated the cells in r²SCAN+rVV10 at one k-point, without spin. A cell counts as relaxed if no force is over 0.15 eV/Å. A learned potential proposes how the ions follow a strain or a field, and directions in which it slides are pinned. That can leave one cell's modulus a fifth too high. The moduli are Voigt's averages, an upper bound. Neighbours are counted within 0.4 Å of the sum of their covalent radii but not across four-membered rings, and their means are over the atoms. The mean bond length averages each kind of bond's median. The formation energy is from the elements' crystals and molecules, whose runs had their own cutoff and k-meshes, with no correction. The electrons' responses are plain r²SCAN's. The spectrum is of independent electrons on a finer mesh, with the empty bands raised by HSE06's shift. Tauc's line is fitted where α is 100,000 to 400,000 per cm. The index is at 1550 nm, from that spectrum alone. The index leaves out the defects' absorption, below the Tauc gap or under 0.25 eV in r²SCAN. A nearly gapless cell's index can be a fifth from the others'.", "check_against_measurements": {"summary": "Against measurements on chalcogenide films and glasses, this method's mean error, and its root-mean-square error in a change, were: density 3% low and 4% (32 cases, and 1 with no value); Young's modulus 14% low and 20% (32 cases); index 7% high and 11% (18 cases); dielectric constant κ 4% high and 24% (8 cases, and 2 with no value); Tauc gap 22% low and 29% (27 cases). Over amorphous materials of all sorts, they were 1% high and 2% for 50 bond lengths, and 1% high and 13% for 53 coordination numbers. Between like materials the Tauc gap did no better than predicting no change. There were too few cases to judge dielectric constant κ. No formation energy or thermal conductivity was compared.", "properties": {"density": {"bar": "met", "least_change_taken_as_resolved": "10%"}, "Young's modulus": {"bar": "missed, with an error in a change of 20%, against a bar of 13% and 44% for predicting no change", "least_change_taken_as_resolved": "22%"}, "refractive index": {"bar": "missed, with an error in a change of 11%, against a bar of 3.5% and 22% for predicting no change", "least_change_taken_as_resolved": "13%"}, "mean bond length": {"bar": "missed, with an error in a change of 2.7% among films, against a bar of 2% and 22% for predicting no change", "least_change_taken_as_resolved": "4%"}, "mean coordination number": {"bar": "missed, with an error in a change of 13% (15% among films), against a bar of 10% and 69% for predicting no change", "least_change_taken_as_resolved": "17%"}}, "failed": {"Tauc gap, between like materials": "an error in a change of 29%, against a bar of 9% and 24% for predicting no change"}}, "atoms_in_the_cell": {"Ge": 11, "Sb": 12, "Te": 77}, "density_g_per_cm3": 5.756, "youngs_modulus_gpa": 20.923, "mean_coordination": 2.62, "mean_bond_length_angstrom": 2.843, "formation_energy_ev_per_atom": 0.062, "bulk_modulus_gpa": 18.172, "shear_modulus_gpa": 7.997, "failures": [], "structure_from_the_learned_potential": {"cubic_cell_side_angstrom": 15.045, "positions_angstrom": {"Ge": [[14.063, 14.026, 8.523], [11.078, 0.097, 7.7], [11.409, 9.323, 4.86], [12.24, 7.473, 11.629], [1.321, 6.344, 4.842], [6.937, 5.458, 4.063], [7.603, 13.498, 10.813], [10.783, 1.484, 14.257], [5.709, 5.146, 7.513], [14.403, 3.651, 3.106], [4.054, 4.755, 11.694]], "Sb": [[13.83, 2.644, 6.669], [3.083, 7.949, 8.65], [13.127, 1.882, 11.347], [3.694, 10.746, 5.704], [7.487, 9.393, 2.776], [13.65, 4.279, 14.688], [5.352, 1.744, 5.357], [2.524, 12.653, 0.035], [0.631, 5.983, 11.407], [14.823, 11.054, 4.317], [13.906, 7.687, 7.915], [9.132, 3.034, 6.393]], "Te": [[12.573, 9.52, 2.477], [10.161, 13.192, 4.191], [3.14, 10.704, 13.131], [3.237, 14.193, 10.793], [0.831, 8.631, 10.175], [8.883, 9.658, 5.368], [13.427, 11.269, 13.796], [1.265, 8.702, 6.199], [8.326, 0.726, 13.636], [10.91, 9.423, 8.5], [6.345, 5.666, 10.689], [8.831, 12.957, 14.546], [6.079, 12.246, 2.662], [1.033, 7.032, 1.188], [11.755, 13.578, 9.653], [9.367, 0.558, 10.988], [4.756, 8.349, 11.25], [3.486, 7.744, 3.092], [11.15, 3.784, 13.074], [5.497, 1.575, 11.053], [2.198, 13.663, 3.119], [1.272, 14.447, 13.244], [9.234, 10.108, 0.375], [0.241, 3.077, 12.771], [7.136, 9.401, 13.659], [6.605, 2.544, 7.827], [0.456, 11.874, 8.484], [3.161, 1.01, 7.063], [4.834, 14.18, 8.239], [7.598, 5.291, 14.322], [1.418, 4.276, 1.228], [9.751, 7.461, 12.354], [10.006, 5.987, 0.571], [5.538, 8.334, 5.013], [9.29, 11.856, 12.011], [2.979, 6.701, 13.083], [6.584, 9.552, 9.172], [4.869, 14.487, 14.837], [6.217, 2.732, 1.225], [0.322, 0.953, 9.622], [8.155, 14.201, 2.586], [9.02, 7.624, 9.691], [3.945, 10.717, 8.649], [11.056, 1.719, 1.801], [0.892, 2.276, 4.778], [7.802, 3.268, 11.053], [12.531, 14.884, 13.251], [14.327, 13.336, 2.613], [12.744, 5.701, 9.81], [8.739, 14.569, 6.725], [12.407, 9.974, 10.767], [5.278, 8.735, 0.57], [11.907, 3.349, 4.744], [2.535, 4.521, 9.606], [5.087, 12.528, 12.14], [2.846, 10.735, 2.739], [5.655, 5.905, 1.129], [1.437, 12.874, 5.944], [12.04, 6.896, 5.633], [11.633, 12.217, 1.923], [14.01, 6.852, 3.376], [14.919, 12.492, 11.808], [0.238, 5.311, 7.16], [13.773, 1.691, 1.258], [10.95, 2.563, 8.616], [4.419, 4.366, 4.991], [0.453, 10.376, 0.354], [12.596, 11.24, 6.158], [4.15, 1.034, 2.089], [13.179, 14.82, 6.106], [8.27, 5.771, 6.55], [8.016, 12.304, 8.436], [4.286, 2.673, 13.264], [9.259, 7.026, 3.0], [7.99, 2.94, 3.398], [13.822, 7.241, 13.642], [5.759, 12.748, 5.412]]}}, "structure_relaxed_by_dft": {"cubic_cell_side_angstrom": 15.164, "positions_angstrom": {"Ge": [[14.253, 14.204, 8.646], [11.22, 0.075, 7.791], [11.527, 9.277, 4.891], [12.352, 7.519, 11.789], [1.476, 6.37, 4.891], [7.007, 5.625, 4.138], [7.578, 13.49, 10.967], [10.842, 1.559, 14.34], [6.015, 5.016, 7.508], [14.559, 3.656, 3.054], [4.13, 4.83, 11.791]], "Sb": [[13.982, 2.652, 6.718], [3.196, 7.972, 8.815], [13.192, 2.021, 11.378], [3.739, 10.802, 5.778], [7.545, 9.643, 2.776], [13.758, 4.336, 14.785], [5.386, 1.61, 5.362], [2.256, 13.027, 0.033], [0.653, 6.075, 11.507], [14.953, 11.07, 4.452], [13.996, 7.6, 7.948], [9.332, 2.774, 6.233]], "Te": [[12.694, 9.547, 2.495], [10.202, 13.118, 4.37], [3.018, 10.936, 13.494], [3.17, 14.31, 10.857], [0.84, 8.656, 10.181], [9.002, 9.42, 5.494], [13.322, 11.389, 14.018], [1.383, 8.733, 6.265], [8.354, 0.874, 13.679], [11.08, 9.39, 8.562], [6.424, 5.745, 10.857], [8.975, 13.211, 14.755], [6.053, 12.557, 2.771], [1.145, 7.09, 1.153], [11.943, 13.704, 9.754], [9.312, 0.446, 11.08], [4.665, 8.557, 11.427], [3.472, 7.841, 3.066], [11.287, 3.839, 13.108], [5.422, 1.612, 11.038], [2.125, 13.768, 3.214], [0.959, 14.451, 13.061], [9.318, 10.402, 0.417], [0.218, 3.115, 12.832], [7.259, 9.84, 13.671], [6.813, 2.379, 7.8], [0.482, 12.046, 8.692], [3.214, 0.901, 7.09], [4.87, 14.231, 8.367], [7.627, 5.518, 14.338], [1.442, 4.268, 1.092], [9.872, 7.468, 12.545], [10.049, 5.946, 0.575], [5.529, 8.512, 5.08], [9.365, 11.953, 12.26], [3.041, 6.836, 13.157], [6.684, 9.699, 9.331], [4.763, 14.543, 14.918], [6.158, 2.833, 1.08], [0.367, 1.058, 9.67], [8.241, 14.334, 2.743], [9.06, 7.789, 9.856], [3.983, 10.784, 8.759], [11.161, 1.698, 1.782], [0.934, 2.349, 4.785], [7.794, 3.257, 10.91], [12.54, 15.096, 13.257], [14.41, 13.375, 2.782], [12.887, 5.734, 9.952], [8.895, 14.583, 6.793], [12.463, 10.005, 10.918], [5.53, 8.949, 0.558], [12.079, 3.263, 4.676], [2.593, 4.647, 9.708], [4.989, 12.646, 12.333], [2.852, 10.869, 2.82], [5.662, 6.089, 1.017], [1.397, 12.992, 6.014], [12.242, 6.832, 5.585], [11.66, 12.197, 1.993], [14.326, 6.875, 3.4], [14.858, 12.238, 11.791], [0.329, 5.271, 7.202], [13.884, 1.683, 1.189], [11.006, 2.611, 8.553], [4.497, 4.318, 5.208], [0.293, 10.559, 0.41], [12.638, 11.289, 6.185], [4.076, 1.144, 1.985], [13.357, 14.889, 6.212], [8.571, 5.557, 6.474], [8.119, 12.262, 8.608], [4.316, 2.714, 13.341], [9.254, 7.205, 2.929], [7.93, 3.207, 3.255], [13.976, 7.274, 13.788], [5.897, 12.742, 5.597]]}}, "run_times": ["melt and quench on a learned NEP in LAMMPS, and an anneal on PET-MAD-S 1.6, 6 runs (100 atoms): 960 to 1,008 s each on 4 vCPUs (AMD EPYC).", "r²SCAN+rVV10 relaxation in VASP, 6 runs (100 atoms): 804 to 2,052 s each on 16 vCPUs (AMD EPYC, Intel Xeon).", "r²SCAN response to a field in VASP, with no result, 3 runs: 73 to 125 s each on 16 vCPUs (AMD EPYC, Intel Xeon).", "r²SCAN+rVV10 elastic constants in VASP, 6 runs (100 atoms): 898 to 2,511 s each on 16 vCPUs (AMD EPYC, Intel Xeon).", "HSE06 levels in VASP, 4 runs (100 atoms): 205 to 276 s each on 16 vCPUs (AMD EPYC, Intel Xeon).", "r²SCAN optical spectrum in VASP, 4 runs (100 atoms): 621 to 1,016 s each on 16 vCPUs (AMD EPYC, Intel Xeon).", "r²SCAN response to a field in VASP (100 atoms): 3,519 s on 16 vCPUs (AMD EPYC).", "r²SCAN+rVV10 force constants in VASP (100 atoms): 624 s on 16 vCPUs (AMD EPYC)."]}